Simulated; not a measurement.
{"formula": "C12H12O2S", "space_group": "P1", "property": "Bader charges", "method": {"name": "r²SCAN+rVV10, with Bader's analysis of the density", "program": "our DFT code", "known_error": "In our tests on over 100 crystals, our DFT code's and VASP's mean charges of an element differed by 0.01 e in the median, and by about 0.3 e at most, in perchlorates, where our DFT code's match a calculation with all the electrons."}, "notes": ["Sites are numbered by element in the order of the structure's list, and are given only where an element's atoms differ by 0.05 e or more.", "A Bader charge is not an oxidation state: in a salt it's usually smaller, and in an alloy it also counts how the atoms share the space.", "Our own script averages the atoms' charges, and gives any maximum of the density on a bond between two like atoms of a non-metal or metalloid to those atoms.", "The remaining notes are on the crystal's structure and ground state.", "In a crystal of molecules, the gap in r²SCAN+rVV10 was typically 35 to 45% narrower than by G₀W₀ in our tests."], "structure": {"cell": {"a": 6.606, "b": 7.432, "c": 11.516, "alpha": 73.72, "beta": 79.9, "gamma": 74.74}, "sites": [["C", "1a", 0, 0, 0], ["C", "1a", -0.0188, 0.7183, 0.5223], ["C", "1a", 0.0613, 0.836, 0.4022], ["C", "1a", 0.1232, 0.6146, -0.0114], ["C", "1a", 0.1186, 0.6167, 0.6176], ["C", "1a", 0.2175, 0.7159, 0.326], ["C", "1a", 0.2346, 0.5192, 0.3479], ["C", "1a", 0.3325, 0.033, 0.7088], ["C", "1a", 0.3506, 0.8033, 0.2298], ["C", "1a", 0.3874, 0.4076, 0.2817], ["C", "1a", 0.4351, 0.0916, 0.1022], ["C", "1a", 0.4548, 0.1533, 0.6127], ["C", "1a", 0.5064, 0.6922, 0.1639], ["C", "1a", 0.5254, 0.494, 0.1915], ["C", "1a", 0.6591, 0.1288, 0.6249], ["C", "1a", 0.652, 0.8203, 0.4352], ["C", "1a", 0.7423, 0.2581, 0.8296], ["C", "1a", 0.7409, 0.9851, 0.7364], ["C", "1a", 0.7777, 0.709, 0.5371], ["C", "1a", 0.8105, 0.324, 0.9148], ["C", "1a", 0.8044, 0.0655, 0.8269], ["C", "1a", 0.7984, 0.2296, 0.5321], ["C", "1a", 0.9389, 0.1944, 0.9993], ["C", "1a", 0.9335, 0.9363, 0.9138], ["H", "1a", 0.0458, 0.5927, 0.0822], ["H", "1a", 0.0416, 0.5315, 0.7007], ["H", "1a", 0.0958, 0.9004, 0.0682], ["H", "1a", 0.1318, 0.9453, 0.4156], ["H", "1a", 0.1597, 0.4818, 0.9592], ["H", "1a", 0.1277, 0.4503, 0.4185], ["H", "1a", 0.2684, 0.6613, 0.9844], ["H", "1a", 0.2124, 0.121, 0.7612], ["H", "1a", 0.2491, 0.9577, 0.6707], ["H", "1a", 0.3769, 0.2447, 0.0954], ["H", "1a", 0.3984, 0.2541, 0.3017], ["H", "1a", 0.3796, 0.2549, 0.5362], ["H", "1a", 0.4112, 0.0567, 0.0202], ["H", "1a", 0.5054, 0.9121, 0.466], ["H", "1a", 0.6029, 0.0509, 0.1139], ["H", "1a", 0.6109, 0.7589, 0.0909], ["H", "1a", 0.6473, 0.4078, 0.1408], ["H", "1a", 0.6058, 0.7242, 0.3929], ["H", "1a", 0.6386, 0.3579, 0.7646], ["H", "1a", 0.7036, 0.6262, 0.6189], ["H", "1a", 0.7211, 0.3354, 0.4549], ["H", "1a", 0.7619, 0.4753, 0.9147], ["H", "1a", 0.8761, 0.8776, 0.7105], ["H", "1a", 0.9898, 0.2413, 0.0682], ["O", "1a", 0.3032, 0.6229, 0.6109], ["O", "1a", 0.3157, 0.9979, 0.2069], ["O", "1a", 0.9856, 0.7502, 0.9059], ["O", "1a", 0.988, 0.2011, 0.5371], ["S", "1a", 0.5253, 0.8585, 0.8038], ["S", "1a", 0.8185, 0.968, 0.3289]], "relaxed_in": "r²SCAN+rVV10", "starting_structure": "a measured one from the Crystallography Open Database"}, "values": {"mean_charges_e": {"C": 0.13, "H": 0.07, "O": -1.17, "S": -0.03}, "charges_of_unlike_sites_e": {"C1": -0.03, "C2": -0.02, "C3": -0.03, "C4": 0.44, "C5": 1.0, "C6": 0.0, "C7": -0.06, "C8": -0.09, "C9": 0.5, "C10": -0.04, "C11": 0.43, "C12": -0.05, "C13": -0.04, "C14": -0.04, "C15": -0.02, "C16": -0.09, "C17": -0.04, "C18": -0.03, "C19": -0.05, "C20": -0.05, "C21": 0.0, "C22": 1.0, "C23": -0.04, "C24": 0.49, "H1": 0.04, "H2": 0.05, "H3": 0.07, "H4": 0.09, "H5": 0.05, "H6": 0.09, "H7": 0.06, "H8": 0.08, "H9": 0.1, "H10": 0.04, "H11": 0.05, "H12": 0.11, "H13": 0.05, "H14": 0.07, "H15": 0.06, "H16": 0.06, "H17": 0.05, "H18": 0.08, "H19": 0.06, "H20": 0.11, "H21": 0.06, "H22": 0.06, "H23": 0.07, "H24": 0.05}, "mean_basin_volumes_Å3": {"C": 9.7, "H": 6.3, "O": 16.4, "S": 26.7}}, "ground_state": {"method": "r²SCAN+rVV10", "program": "our DFT code", "energy_above_hull_meV_per_atom": 217, "magnetic_order": "none"}, "notes_on_the_results": {"notes": ["The basins leave out 3% of the cell, where the density is under 0.001 electrons per bohr³.", "The remaining notes are on the crystal's structure and ground state.", "Its volume ends 9% smaller than in the measured structure from which it began. The calculation leaves out thermal and zero-point expansion."]}, "run_times": {"this_property": ["Our DFT code, r²SCAN+rVV10 single point with Bader charges (54 atoms, 90 k-points): 60 s on 16 vCPUs (Intel Xeon)."]}}